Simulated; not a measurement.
{"formula": "Rb2ClF6", "space_group": "I4/mmm", "property": "magnetic ground state among collinear orders", "method": {"name": "r²SCAN", "program": "dft", "known_error": "On insulators without a U in our tests, it told rightly whether a magnet has a net moment or is an antiferromagnet in 124 of 135, missed measured ordered moments by 0.4 μB on average, and gave an order to 9 of 22 that really have none. Its competing phases and elements may have used any of our builds. Put on one zero, their energies agreed within 0.13 meV per atom in nine of ten, but about one magnetic run in fifty ended in another state."}, "notes": ["The moments are spins alone, and a site's is that within a sphere whose radius is about 0.4 of its atom's shortest bond.", "A label such as F1 counts that element's sites, in the structure's order."], "caution": "Some of these results are doubtful; see the notes after them.", "values": {"magnetic_order": "antiferromagnetic", "kind_of_order_is_decided_in_this_method": false, "net_moment_μB_per_formula_unit": 0.0, "site_moments_μB": {"Cl": [0.23, -0.23], "F1": [0.29, -0.29]}, "list_of_orders": [{"order": "the ground state's order (spins opposed in all of the F1–F1 pairs at 4.05 Å and none at 4.97 Å)", "energy_meV_per_magnetic_atom": -0.3}, {"order": "spins opposed in half of the F1–F1 pairs at 4.05 Å and none at 4.97 Å", "energy_meV_per_magnetic_atom": -0.2}, {"order": "spins opposed in half of the F1–F1 pairs at 4.05 Å and all at 4.97 Å", "energy_meV_per_magnetic_atom": -0.2}, {"order": "parallel spins", "energy_meV_per_magnetic_atom": 0}]}, "structure": {"cell": {"a": 5.73, "c": 9.629}, "sites": [["Rb", "4d", 0, 0.5, 0.25], ["Cl", "2a", 0, 0, 0], ["F", "4e", 0, 0, 0.242], ["F", "8h", 0.2212, 0.2212, 0]], "relaxed_in": "r²SCAN", "starting_structure": "a calculated one from the Alexandria database"}, "ground_state": {"method": "r²SCAN", "program": "dft", "energy_above_hull_meV_per_atom": 32}, "notes_on_the_results": {"notes": ["By their coarse meshes of k-points, the list's energies can be several meV off.", "The magnetic order is undecided, since the lowest states are too close to rank with confidence. One of them has a net moment of 1.0 μB per formula unit, and the values are for another. Spins are parallel out to 2.33 Å, and opposed in all of the F1–F1 pairs at 4.05 Å and in none at 4.66 Å. The spins form alternating (100) layers, 2.9 Å apart.", "This is the lowest state found from 11 collinear starts. The list's distances and energies, per magnetic atom, are from rougher runs with fewer k-points, on the structure relaxed from parallel spins. With the full k-points, and relaxed only where that promised a gain, this state lies 0.3 meV per magnetic atom below parallel spins. Relaxing this order promised next to no gain, so its structure is the one to which the parallel start relaxed. The gap depends on the order: in r²SCAN and on the same k-points, another state, with a net moment of 1.0 μB per formula unit, has a gap that is 0.19 eV narrower. The list leaves out the state without moments, which lies at +99. The atoms that count as magnetic here are all of the Cl and 1/3 of the F.", "Where a spin is spread over several atoms, as here, the gap in r²SCAN was typically about half of HSE06's in our tests."]}}